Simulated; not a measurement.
{"formula": "La2NiSi3", "space_group": "P6/mmm", "property": "relaxed structure and formation energy", "method": {"name": "r²SCAN", "program": "dft", "known_error": "On alloys and other crystals with few anions or none in our tests, it missed measured formation enthalpies by 0.05 eV per atom and volumes by 1.5% on average. Its competing phases and elements may have used any of our builds. Put on one zero, their energies agreed within 0.13 meV per atom in nine of ten, but about one magnetic run in fifty ended in another state."}, "notes": ["A learned potential took the relaxation's first steps, and DFT finished it. No distortion of lower symmetry was looked for, except any that an order of spins or orbitals brings, so the crystal may be unstable against one.", "The hull is built from a list of measured and predicted phases of these elements, in the same method. Most of those were relaxed by a learned potential and then loosely by DFT, which in a few left the potential's cell as it was.", "In our tests the cohesive energies of 22 transition metals missed by 0.4 eV per atom on average, and a compound carries its elements' errors in proportion.", "The states at the Fermi level are averaged over about 0.1 eV.", "A label such as La1 counts that element's sites, in the structure's order.", "The formation energy is relative to double hcp La, ferromagnetic fcc Ni and diamond Si."], "values": {"formation_energy_eV_per_atom": -0.876, "energy_above_hull_meV_per_atom": 0, "cohesive_energy_eV_per_atom": 5.3, "band_gap_eV": 0.0, "states_at_fermi_level_per_eV_per_atom": 0.55, "unenhanced_sommerfeld_coefficient_mJ_per_K2_per_mol_of_atoms": 1.3, "density_g_per_cm3": 5.53, "volume_Å3_per_atom": 21.06, "magnetic_order": "none", "dimensions_of_bonding": 3, "is_polar": false, "nearest_neighbours_Å": {"Ni–Si": 2.28, "La–Si": 3.2}, "neighbours": {"La1": "12 Si at 3.27 Å", "La2": "8 Si at 3.20 Å and 4 Ni at 3.22 Å", "Ni": "3 Si at 2.28 Å and 6 La at 3.22 Å", "Si": "1 Ni at 2.28 Å, 2 Si at 2.41 Å and 6 La (4 at 3.20 and 2 at 3.27 Å)"}, "lowest_mixture_of_other_formulas": [{"formula": "LaNiSi2", "space_group": "Cmcm", "share_of_atoms": 0.667, "formation_energy_eV_per_atom": -0.832, "structure_is_from": "the Materials Project"}, {"formula": "LaSi", "space_group": "Cmcm", "share_of_atoms": 0.333, "formation_energy_eV_per_atom": -0.809, "structure_is_from": "the Materials Project"}], "energy_above_that_mixture_meV_per_atom": -52}, "structure": {"cell": {"a": 8.122, "c": 4.425}, "sites": [["La", "1a", 0, 0, 0], ["La", "3f", 0.5, 0, 0], ["Ni", "2d", "1/3", "2/3", 0.5], ["Si", "6m", 0.171, 0.342, 0.5]], "relaxed_in": "r²SCAN", "before_relaxation": {"source": "a guess, made by putting other elements into another crystal's structure, and relaxing or resizing it with learned potentials", "space_group": "P6/mmm", "cell": {"a": 8.139, "c": 4.387}, "sites": [["La", "1a", 0, 0, 0], ["La", "3f", 0.5, 0, 0], ["Ni", "2d", "1/3", "2/3", 0.5], ["Si", "6m", 0.1711, 0.3422, 0.5]]}}, "notes_on_the_results": {"notes": ["Another structure of this formula, one from Alexandria in space group Fmmm, lies 6 meV per atom above the crystal.", "The relaxed crystal is itself among the listed phases, one built by analogy with a form of La₂RhSi₃.", "No lower state came from starting with parallel or opposed spins."]}, "run_times": {"relaxation_and_ground_state": ["The learned potential PET-OMat, first guess at the structure, which DFT may not use (12 atoms): 9 s on 4 vCPUs (AMD EPYC).", "r²SCAN single point, 8 runs (12 atoms): from 11 s (200 k-points, light settings) to 27 s (200 k-points, spin-polarised, light settings) on 4 vCPUs (AMD EPYC), summing to 2.5 min.", "r²SCAN single point, 3 runs (24 atoms, spin-polarised, light settings): from 10 s (100 k-points) to 24 s (144 k-points) on 16 vCPUs (AMD EPYC), summing to 48 s.", "r²SCAN relaxation (12 atoms, 225 k-points, 5 steps): 8 s on 16 vCPUs (AMD EPYC).", "r²SCAN single point with band energies (12 atoms, 225 k-points, bands at 98 k-points): 8 s on 16 vCPUs (AMD EPYC).", "Together these used 28 vCPU-minutes."]}}